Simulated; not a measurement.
{"formula": "BiNi2Se3", "space_group": "P-3m1", "property": "electric field gradients and quadrupole couplings", "method": {"name": "r²SCAN", "program": "our DFT code", "known_error": "In our tests on 74 crystals, none a known magnet or with a U, 83 quadrupole couplings lay typically 10% from the measured ones, but small ones can be far off, and in four salts with nearly degenerate d orbitals Fe's Mössbauer splittings were mostly 1.6 to 3 times too large."}, "notes": ["The gradients are for atoms at rest. Vzz is the tensor's principal value of largest size. A coupling is the size of eQVzz/h, for the isotope's tabulated quadrupole moment Q (Stone, IAEA, INDC(NDS)-0833, 2021, and for Bi arXiv:2503.19488). A site's number counts its element's sites in the structure's order. The gradients are calculated with harder PAW data than usual, which can change the gradients at elements other than Bi by about a tenth.", "Spin–orbit coupling is left out, which can move the gradients at and beside Bi. In our tests it moved some heavy elements' by next to nothing, and Bi's in Bi₂Se₃ by over half.", "The remaining notes are on the crystal's structure and ground state.", "Without a U, r²SCAN can turn an insulating sulfide or selenide with moments into a metal, as r²SCAN did GaV₄S₈ in our tests, though most such metals had no gap in HSE06 either.", "r²SCAN can give a metal moments that are too large, or that the real one lacks, and can choose the wrong order."], "caution": "Some of these results are doubtful; see the notes after them.", "structure": {"cell": {"a": 7.32, "c": 5.195}, "sites": [["Bi", "2d", "1/3", "2/3", 0.3358], ["Ni", "1a", 0, 0, 0], ["Ni", "3e", 0.5, 0, 0], ["Se", "6i", 0.176, 0.824, 0.7765]], "relaxed_in": "r²SCAN", "starting_structure": "a calculated one from the Alexandria database"}, "values": {"sites": {"Bi": {"Vzz_1e21_V_per_m2": 17.5, "asymmetry": 0.2, "Vzz_axis": "at 48° to its shortest bond (to Ni)", "isotope": "209Bi", "quadrupole_coupling_size_MHz": 178, "highest_NQR_line_MHz": 29.6}, "Ni1": {"Vzz_1e21_V_per_m2": -0.46, "asymmetry": 0.13, "isotope": "61Ni", "quadrupole_coupling_size_MHz": 1.81, "highest_NQR_line_MHz": 0.908}, "Ni2": {"Vzz_1e21_V_per_m2": -1.65, "asymmetry": 0.94, "isotope": "61Ni", "quadrupole_coupling_size_MHz": 6.48, "highest_NQR_line_MHz": 3.69}, "Se": {"Vzz_1e21_V_per_m2": -6.12, "asymmetry": 0.4}}}, "ground_state": {"method": "r²SCAN", "program": "our DFT code", "energy_above_hull_meV_per_atom": 57, "magnetic_order": "antiferromagnetic"}, "notes_on_the_results": {"notes": ["By Löwdin's projections, Bi's p orbital along the axis of Vzz holds 0.87 electrons, and the two across it 0.96 each on average. These counts move charge from anions to cations, so they compare only between sites with like neighbours, and to about 0.03 electron. In our tests an imbalance of under 0.2 electron followed the gradient poorly.", "The gradient at Ni1 and Ni2 is less sure than the known error says. In our repeats of gradients over 0.3 × 10²¹ V/m² that passed our other checks, our DFT code's and VASP's sizes differed by over a quarter at 17 of 48 sites of Ni and 12 of 44 of Ir, against 4% of all others.", "At Ni1, Ni2 and Se, a coarser mesh of k-points may change the gradient by up to a quarter, or by 0.04 × 10²¹ V/m² where it is small.", "The gradients are those of the magnetic state, whose order, uneven filling of the orbitals or slight distortion can give a site a gradient or an asymmetry that the structure's symmetry forbids. Where it makes a site's atoms differ, the largest is given. Vzz runs from −1.65 to +1.54 at Ni2. An NQR line leaves out the hyperfine field of that order, which would split it.", "Where the asymmetry is near 1, Vzz's sign and axis say little."]}, "run_times": {"this_property": ["Our DFT code, r²SCAN single point with electric field gradients (24 atoms, 400 k-points, spin-polarised, 800 eV cutoff): 7.2 min on 32 vCPUs (Intel Xeon).", "Our DFT code, r²SCAN single point with electric field gradients (24 atoms, 180 k-points, spin-polarised, 800 eV cutoff): 4.0 min on 16 vCPUs (AMD EPYC).", "Our DFT code, r²SCAN single point (24 atoms, 240 k-points, spin-polarised): 6.3 min on 16 vCPUs (Intel Xeon).", "Together these used 6.6 vCPU-hours."]}}